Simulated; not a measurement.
{"formula": "Zr6TiNb", "space_group": "I4/mmm", "property": "Bader charges", "method": {"name": "r²SCAN, with Bader's analysis of the density", "program": "our DFT code", "known_error": "In our tests on over 100 crystals, our DFT code's and VASP's mean charges of an element differed by 0.01 e in the median, and by about 0.3 e at most, in perchlorates, where our DFT code's match a calculation with all the electrons."}, "notes": ["Sites are numbered by element in the order of the structure's list, and are given only where an element's atoms differ by 0.05 e or more.", "A Bader charge is not an oxidation state: in a salt it's usually smaller, and in an alloy it also counts how the atoms share the space.", "Our own script averages the atoms' charges, and gives any maximum of the density on a bond between two like atoms of a non-metal or metalloid to those atoms.", "Electrons between the atoms, as in an electride, count as an atom's unless the density has a maximum there.", "The remaining notes are on the crystal's structure and ground state.", "r²SCAN can give a metal moments that are too large, or that the real one lacks, and can choose the wrong order."], "values": {"mean_charges_e": {"Zr": 0.19, "Ti": 0.19, "Nb": -1.31}, "charges_of_unlike_sites_e": {"Zr1": -0.01, "Zr2": 0.28}, "mean_basin_volumes_Å3": {"Zr": 22.0, "Ti": 17.0, "Nb": 26.6}}, "structure": {"cell": {"a": 4.819, "c": 15.116}, "sites": [["Zr", "4e", 0, 0, 0.251], ["Zr", "8g", 0, 0.5, 0.114], ["Ti", "2a", 0, 0, 0], ["Nb", "2b", 0, 0, 0.5]], "relaxed_in": "r²SCAN", "starting_structure": "a calculated one from the Alexandria database"}, "ground_state": {"method": "r²SCAN", "program": "our DFT code", "energy_above_hull_meV_per_atom": 91, "magnetic_order": "antiferromagnetic"}, "run_times": {"this_property": ["Our DFT code, r²SCAN single point with Bader charges (16 atoms, 256 k-points, spin-polarised): 51 s on 16 vCPUs (AMD EPYC)."]}}